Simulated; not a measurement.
{"step": "ZrHI3* + H* → ZrI3* + H2*", "face": "D0₂₃-ZrAl₃(110)", "about": "Part of a network of reactions for the thermal atomic layer deposition of ZrAl3 on itself. The slab was cut from the crystal at rev-vdW-DF2's lattice (a = 4.007, c = 17.296 Å), and is 8.6 Å thick, with its lowest 57% of atoms held and Al outermost. In rev-vdW-DF2 it had the lowest surface energy of 26 endings of 5 low-index faces that aren't polar, each in its smallest cell, at chemical potentials midway between those of the film's equilibria with its two neighbouring solids. In rev-vdW-DF2's tests of this slab with Cl, CO and an adatom, a finer k-mesh than the energies' moved an energy of adsorption by up to 0.03 eV (1.9%), a wider cell (where the site was the same) by 0.01 eV (0.7%), and more held layers by 0.05 eV (3.6%), where the percentages are of those energies' mean size. The film is taken to be this form of the crystal, though it may grow in another, or be amorphous.", "method": "Plane-wave PAW DFT in our DFT code. rev-vdW-DF2 made the structures and vibrations, from starts that learned potentials proposed, and r²SCAN+rVV10, optB88-vdW and RPBE are single points on those structures. optB88-vdW is close kin to rev-vdW-DF2, so their agreement shows little, and RPBE has no dispersion, so it binds large fragments too weakly. A star marks what is adsorbed. Each fragment is alone in its cell on a clean face, where a film that grows is crowded and rough. Energies are electronic, with no zero-point energy unless they say so. The slab is Al66Zr18, with its lowest 48 atoms held, in a cell of 1.47 nm² by 25 Å, with a dipole correction. Its k-mesh is 2×2 shifted for structures and 3×3 shifted for energies, which are extrapolated from a Gaussian smearing of 0.2 eV. Each energy had a search for lower electronic states. rev-vdW-DF2's also tested for a magnet, and the other methods have spin only where it found one. Wavenumbers are with the slab held still, so by the reduced mass the stretch of a bond to one of its atoms is too low, by up to about half where that atom is much the lighter. Reactants and products are each at their lowest found, and apart, from runs that aren't among those timed here. For a metal complex that any cycle doses, a whole silane, H2, O2, O3 and N2O, that is only among the forms in which it lands from the gas. Atoms count as bonded within 1.22 times the sum of their covalent radii plus 0.1 Å, and hollows of different stacking aren't told apart.", "search": "The learned potential PET-MAD began 18 scans and 40 guesses with the bonds half made, and refined the lowest, which it also tried at 24 other places. Another learned potential climbed from 32 copies of the lowest tops. DFT tried 3 of the lowest paths, and a lower one may exist. Moves between sites and conformers are taken to be faster than the step. One calculator jumped between all these structures, which is the likely cause of any warning on its trajectory's energy.", "known_errors": ["Against 15 barriers of small molecules on Ru, Rh, Ir and NiAl, derived from measurements (three are those of functionals that match molecular beams, one of them RPBE), the mean absolute error was 0.41 eV (46% of the mean size) in rev-vdW-DF2, 0.50 (55%) in r²SCAN+rVV10, 0.35 (39%) in optB88-vdW and 0.16 (18%) in RPBE. On average rev-vdW-DF2 put the 7 from the gas 0.56 eV (77%) too low, the 5 splittings on the surface 0.29 eV (31%) too low and the 3 recombinations 0.28 eV (22%) too high. In rev-vdW-DF2, 29 differences between them of over 0.2 eV (0.87 on average) were 58% off, and 86% had the right sign. So rev-vdW-DF2 missed our pass mark (0.2 eV and 25%, with differences under 50% off and 85% right in sign). RPBE met it. Trends between faces are barely tested. No measured case had a halogen, a precursor or a large ligand, or was on Mo or a silicide.", "In all 26 whole reactions that were checked against tabulated enthalpies (of metal halides, carbonyls and RuO₄), all four methods put the way from the gaseous precursor to the film too far uphill, by a mean 1.6 to 1.9 eV a molecule (47% to 57% of the mean size). Their spread doesn't show this error, and how it's shared among the steps is unknown.", "A random 162 steps were searched again on PET-MAD alone, about three times as hard and from another seed. In rev-vdW-DF2 its top was over 0.1 eV lower (about 14% of a typical barrier) in 24, and that much higher in 11. Only 10 of the lower ones were converged saddles that lead to the products, and those were at most 0.5 eV lower.", "As a test of the program alone, VASP made r²SCAN+rVV10 single points on the same structures for 1099 steps of smaller fragments without spin. Its barriers differed from our DFT code's by a mean 0.004 eV (0.6% of their mean size), and by at most 0.03."], "outcome": "The top is a saddle that was converged on DFT's forces, with a negative curvature along its mode. DFT relaxations from its two sides gave the structures before and after it. Those could stop at 0.05 eV/Å, so either may be a shelf and no true minimum. It's the highest point of a path of several stages, not all of which DFT followed.", "top_above_the_reactants_eV": {"rev-vdW-DF2": 1.13, "r²SCAN+rVV10": 1.22, "optB88-vdW": 1.13, "RPBE": 0.98, "range": "0.24 eV, 22% of their mean size (0.09 eV without RPBE)"}, "reaction_energy_eV": {"rev-vdW-DF2": 0.96, "r²SCAN+rVV10": 1.1, "optB88-vdW": 0.95, "RPBE": 0.75, "range": "0.35 eV, 37% of their mean size (0.15 eV without RPBE)", "signs": "agree"}, "rates": {"about": "By transition-state theory, at kT/h over the highest in free energy of the top and the two sides, with no tunnelling, diffusion or count of equivalent paths. Where two fragments meet, a constant is per site, and is to be multiplied by both coverages. The adsorbate's atoms vibrate harmonically on a rigid slab, with imaginary modes and those under 50 cm⁻¹ raised to that, which understates the entropy of what is loosely bound.", "°C": [200, 300, 400], "forward": {"rev-vdW-DF2_zero_point_change_to_the_top_eV": -0.02, "rev-vdW-DF2_prefactor_over_the_top_at_300_°C_per_s": "1.8e+14", "log10_rate_constant_per_s": {"rev-vdW-DF2": [2.3, 4.6, 6.1], "r²SCAN+rVV10": [1.4, 3.8, 5.5], "optB88-vdW": [2.3, 4.5, 6.1], "RPBE": [3.9, 5.8, 7.2], "range": [2.5, 2.0, 1.7], "range_without_RPBE": [0.9, 0.8, 0.6]}}, "backward": {"rev-vdW-DF2_zero_point_change_to_the_top_eV": 0.03, "rev-vdW-DF2_prefactor_over_the_top_at_300_°C_per_s": "8.2e+10", "log10_rate_constant_per_s": {"rev-vdW-DF2": [8.9, 9.2, 9.4], "r²SCAN+rVV10": [9.4, 9.6, 9.8], "optB88-vdW": [8.8, 9.1, 9.4], "RPBE": [8.2, 8.6, 8.9], "range": [1.2, 1.0, 0.9], "range_without_RPBE": [0.6, 0.5, 0.4]}}}, "in_rev-vdW-DF2": {"apart": {"ZrHI3*": "Zr to 4 Al and 1 Zr; H to 1 Al; I to 1 Al (×3)", "H*": "H to 2 Al", "ZrI3*": "Zr to 5 Al; I to 1 Al (×3)", "H2*": "no bond to the slab"}, "along_the_path": {"before": {"eV_against_the_top_on_the_structures_mesh": -0.15, "parting_Zr1–H2_Å": 2.07, "forming_H2–H6_Å": 0.84, "bonded": "Zr to 5 Al; I to 1 Al (×3)"}, "top": {"eV_against_the_top_on_the_structures_mesh": 0.0, "parting_Zr1–H2_Å": 2.73, "forming_H2–H6_Å": 0.76, "bonded": "Zr to 5 Al; I to 1 Al (×3)"}, "after": {"eV_against_the_top_on_the_structures_mesh": -0.16, "parting_Zr1–H2_Å": 4.7, "forming_H2–H6_Å": 0.75, "bonded": "Zr to 5 Al; I to 1 Al (×3)"}}, "at_the_top": {"bonds_to_the_slab_Å": {"Zr1–Al(s)": [2.82, 2.88, 2.98, 3.1, 3.11], "I3–Al(s)": [2.85], "I4–Al(s)": [2.79], "I5–Al(s)": [2.8]}, "own_bonds_Å": {"Zr1–I3": 2.92, "Zr1–I4": 2.95, "Zr1–I5": 3.0, "H2–H6": 0.76}, "bader_charge_e": -0.65, "bader_charges_e": {"Zr1": 1.27, "H2": -0.03, "I3": -0.61, "I4": -0.63, "I5": -0.63, "H6": -0.01}, "work_function_eV": {"clean": 4.21, "with_it": 4.42}, "largest_move_of_a_slab_atom_Å": 0.28, "wavenumbers_cm-1": "237i 18 29 38 53 59 64 73 83 91 118 133 162 171 212 339 485 4075", "structure_Å": "Zr1 0.00 0.00 1.42; H2 -0.11 -2.31 2.86; I3 -2.70 0.00 2.54; I4 2.54 -0.33 2.89; I5 0.17 2.79 2.53; H6 -0.47 -1.98 3.45; Al(s) 0.07 0.07 -1.40; Al(s) 0.60 -2.47 0.06; Al(s) 2.64 -0.45 0.10; Al(s) -0.53 2.62 -0.18; Al(s) -2.54 0.62 -0.24"}}, "run_times": ["a search for a fragment's poses with the learned potential PET-MAD (89 atoms): 683 s on 16 vCPUs (Intel Xeon).", "a search for a step's saddles with the learned potential PET-MAD (90 atoms): 1,789 s on 16 vCPUs (AMD EPYC).", "rev-vdW-DF2 search for a saddle and its ends in our DFT code, with the learned potential PET-MAD choosing the steps, 2 runs (90 atoms): 883 to 1,271 s each on 16 vCPUs (Intel Xeon).", "rev-vdW-DF2 relaxation of a slab in our DFT code (84 atoms): 34 s on 16 vCPUs (Intel Xeon).", "rev-vdW-DF2 single point on a slab in our DFT code, with a search for lower electronic states, 3 runs (84 to 90 atoms): 63 to 272 s each on 16 vCPUs (AMD EPYC, Intel Xeon).", "r²SCAN+rVV10 single point on a slab in our DFT code, with a search for lower electronic states, 2 runs (84 to 90 atoms): 99 to 276 s each on 16 vCPUs (AMD EPYC, Intel Xeon).", "optB88-vdW single point on a slab in our DFT code, with a search for lower electronic states, 2 runs (84 to 90 atoms): 48 to 56 s each on 16 vCPUs (AMD EPYC).", "RPBE single point on a slab in our DFT code, with a search for lower electronic states, 2 runs (84 to 90 atoms): 31 to 66 s each on 16 vCPUs (AMD EPYC, Intel Xeon).", "searches for saddles and their ends with a learned potential, and not DFT (90 atoms): 20 s on one shared H100.", "rev-vdW-DF2 force constants of an adsorbate by finite differences in our DFT code (90 atoms): 762 s on 16 vCPUs (Intel Xeon)."]}